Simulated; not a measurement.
{"formula": "CaUMo4O16", "space_group": "P2/c", "property": "Bader charges", "method": {"name": "r²SCAN, with Bader's analysis of the density", "program": "our DFT code", "known_error": "In our tests on over 100 crystals, our DFT code's and VASP's mean charges of an element differed by 0.01 e in the median, and by about 0.3 e at most, in perchlorates, where our DFT code's match a calculation with all the electrons."}, "notes": ["Sites are numbered by element in the order of the structure's list, and are given only where an element's atoms differ by 0.05 e or more.", "A Bader charge is not an oxidation state: in a salt it's usually smaller, and in an alloy it also counts how the atoms share the space.", "Our own script averages the atoms' charges, and gives any maximum of the density on a bond between two like atoms of a non-metal or metalloid to those atoms.", "The values leave out spin–orbit coupling.", "The remaining notes are on the crystal's structure and ground state.", "Where empty 5f levels set the gap, that in r²SCAN can be far narrower than a hybrid functional's, and we haven't tested it against measurement.", "With spin–orbit coupling a gap in r²SCAN is usually too narrow, so it needn't be nearer the real one than the gap without."], "caution": "The crystal's structure or ground state is in some doubt; see the notes after the results.", "structure": {"cell": {"a": 8.24, "b": 6.687, "c": 14.043, "beta": 125.47}, "sites": [["Ca", "2e", 0, 0.2005, 0.25], ["U", "2f", 0.5, 0.2015, 0.25], ["Mo", "4g", 0.1998, 0.3297, 0.9036], ["Mo", "4g", 0.2972, 0.3302, 0.5927], ["O", "2e", 0, 0.5655, 0.25], ["O", "2f", 0.5, 0.5603, 0.25], ["O", "4g", 0.0949, 0.3443, 0.5979], ["O", "4g", 0.136, 0.0816, 0.8754], ["O", "4g", 0.1866, 0.3515, 0.4376], ["O", "4g", 0.2836, 0.2007, 0.2523], ["O", "4g", 0.3132, 0.3507, 0.0661], ["O", "4g", 0.371, 0.0783, 0.6277], ["O", "4g", 0.4065, 0.3477, 0.9026]], "relaxed_in": "r²SCAN", "starting_structure": "a measured one from the Crystallography Open Database"}, "values": {"mean_charges_e": {"Ca": 1.68, "U": 3.14, "Mo": 2.82, "O": -1.01}, "charges_of_unlike_sites_e": {"O1": -1.13, "O2": -1.15, "O3": -0.91, "O4": -0.92, "O5": -1.08, "O6": -0.97, "O7": -1.13, "O8": -0.98, "O9": -0.92}, "mean_basin_volumes_Å3": {"Ca": 11.6, "U": 14.2, "Mo": 9.3, "O": 15.3}}, "ground_state": {"method": "r²SCAN", "program": "our DFT code", "energy_above_hull_meV_per_atom": 0, "magnetic_order": "none"}, "notes_on_the_results": {"notes": ["The basins leave out 2% of the cell, where the density is under 0.001 electrons per bohr³.", "The remaining notes are on the crystal's structure and ground state.", "The ground state's band edges weren't searched for again with spin–orbit coupling, so its gap with that may be too wide."]}, "run_times": {"this_property": ["Our DFT code, r²SCAN single point with Bader charges (44 atoms, 72 k-points): 46 s on 16 vCPUs (AMD EPYC)."]}}